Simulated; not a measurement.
{"formula": "LuN", "space_group": "Fm-3m", "property": "relaxed structure and ground state", "method": {"name": "PBE", "program": "dft", "in_general": "The crystal is relaxed with density functional theory in a plane-wave PAW code, using PBE, a GGA functional, with spin. DFT starts from a learned potential's guess (PET-MAD or PET-OMat) where that lies near the starting structure, and from the starting structure too where the guess goes far. A few collinear magnetic orders are tried wherever a moment survives, and the relaxation keeps the starting symmetry unless such an order lowers it. All this is at 0 K, for perfectly ordered crystals, without zero-point energy, spin–orbit coupling, a Hubbard U or long-range dispersion forces."}, "structure": {"cell": {"a": 4.762}, "sites": [["Lu", "4a", 0, 0, 0], ["N", "4b", 0.5, 0.5, 0.5]], "relaxed_in": "PBE", "starting_structure": "a measured one from the Crystallography Open Database", "before_relaxation": {"space_group": "Fm-3m", "cell": {"a": 4.766}, "sites": [["Lu", "4a", 0, 0, 0], ["N", "4b", 0.5, 0.5, 0.5]]}}, "values": {"volume_Å3_per_atom": 13.5, "density_g_per_cm3": 11.62, "formation_energy_eV_per_atom": -1.756, "band_gap_eV": 0.0, "magnetic_order": "none"}, "measured": ["Measured at an unlisted temperature: a = 4.766 Å (Wyckoff, Crystal Structures, volume 1, 1963; COD 9008670). The relaxed volume is 0.2% smaller."], "notes_on_the_results": {"notes": ["Relaxed LuN: space group Fm-3m, 2 atoms in the primitive cell, 13.50 Å³ per atom, 11.62 g/cm³", "Neighbours: Lu has 6 N at 2.38 Å and 12 Lu at 3.37 Å [LuN₆ octahedron]. N has 6 Lu at 2.38 Å.", "Formation energy: −1.756 eV per atom, from hcp Lu (space group P6_3/mmc) and N₂ molecules.", "Magnetism: no moments. No lower state came from starting with parallel spins.", "Band gap (PBE): none, as the valence and conduction bands overlap, by at least 0.10 eV. The density of states at the Fermi level, averaged over about 0.1 eV, is 0.02 per eV per atom."]}, "run_times": {"this_calculation": ["PBE single point, 4 runs (2 atoms): from 4 s (7×7×7 k-mesh, spin-polarised) to 5 s (2,000 k-points, spin-polarised, light settings) on 4 vCPUs (Intel Xeon), summing to 17 s.", "PBE relaxation, 2 runs (2 atoms): 7 s (15×15×15 k-mesh, 5 steps) and 7 s (20×20×20 k-mesh, 3 steps) on 4 vCPUs (Intel Xeon).", "PBE single point with band energies, 3 runs (2 atoms, 12×12×12 k-mesh): from 3 s (bands at 5 k-points) to 5 s (bands at 756 k-points) on 4 vCPUs (Intel Xeon), summing to 12 s.", "Together these used 2.9 vCPU-minutes."]}}